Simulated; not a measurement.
{"step": "C2H5* → CH3CH* + H*", "face": "NiSi(111)", "about": "Part of a network of reactions for the thermal atomic layer deposition of NiSi on itself. The slab was cut from the crystal at rev-vdW-DF2's lattice (a = 5.156, b = 3.364, c = 5.600 Å), and is 8.2 Å thick, with its lowest 57% of atoms held and Ni and Si outermost. In rev-vdW-DF2 it had the lowest surface energy, by only 1 to 3%, of 39 endings of 9 low-index faces that aren't polar, each in its smallest cell, at chemical potentials midway between those of the film's equilibria with its two neighbouring solids. In rev-vdW-DF2's tests of this slab with Cl, CO and an adatom, a finer k-mesh than the energies' moved an energy of adsorption by up to 0.01 eV (0.8%), a wider cell (where the site was the same) by 0.009 eV (0.7%), and more held layers by 0.03 eV (2.3%), where the percentages are of those energies' mean size.", "method": "Plane-wave PAW DFT in our DFT code. rev-vdW-DF2 made the structures and vibrations, from starts that learned potentials proposed, and r²SCAN+rVV10, optB88-vdW and RPBE are single points on those structures. optB88-vdW is close kin to rev-vdW-DF2, so their agreement shows little, and RPBE has no dispersion, so it binds large fragments too weakly. A star marks what is adsorbed. Each fragment is alone in its cell on a clean face, where a film that grows is crowded and rough. Energies are electronic, with no zero-point energy unless they say so. The slab is Ni42Si48, with its lowest 51 atoms held, in a cell of 1.16 nm² by 25 Å, with a dipole correction. Its k-mesh is 2×2 shifted for structures and 3×3 shifted for energies, which are extrapolated from a Gaussian smearing of 0.2 eV. Each energy had a search for lower electronic states. rev-vdW-DF2's also tested for a magnet, and the other methods have spin only where it found one. Wavenumbers are with the slab held still, so by the reduced mass the stretch of a bond to one of its atoms is too low, by up to about half where that atom is much the lighter. Reactants and products are each at their lowest found, and apart, from runs that aren't among those timed here. Atoms count as bonded within 1.22 times the sum of their covalent radii plus 0.1 Å, and hollows of different stacking aren't told apart.", "search": "The learned potential PET-MAD began 18 scans and 40 guesses with the bonds half made, and refined the lowest, which it also tried at 24 other places. Another learned potential climbed from 32 copies of the lowest tops. DFT tried 3 of the lowest paths, and a lower one may exist. Moves between sites and conformers are taken to be faster than the step. One calculator jumped between all these structures, which is the likely cause of any warning on its trajectory's energy.", "known_errors": ["Against 15 barriers of small molecules on Ru, Rh, Ir and NiAl, derived from measurements (three are those of functionals that match molecular beams, one of them RPBE), the mean absolute error was 0.41 eV (46% of the mean size) in rev-vdW-DF2, 0.50 (55%) in r²SCAN+rVV10, 0.35 (39%) in optB88-vdW and 0.16 (18%) in RPBE. On average rev-vdW-DF2 put the 7 from the gas 0.56 eV (77%) too low, the 5 splittings on the surface 0.29 eV (31%) too low and the 3 recombinations 0.28 eV (22%) too high. In rev-vdW-DF2, 29 differences between them of over 0.2 eV (0.87 on average) were 58% off, and 86% had the right sign. So rev-vdW-DF2 missed our pass mark (0.2 eV and 25%, with differences under 50% off and 85% right in sign). RPBE met it. Trends between faces are barely tested. No measured case had a halogen, a precursor or a large ligand, or was on Mo or a silicide.", "A random 162 steps were searched again on PET-MAD alone, about three times as hard and from another seed. In rev-vdW-DF2 its top was over 0.1 eV lower (about 14% of a typical barrier) in 24, and that much higher in 11. Only 10 of the lower ones were converged saddles that lead to the products, and those were at most 0.5 eV lower.", "As a test of the program alone, VASP made r²SCAN+rVV10 single points on the same structures for 1099 steps of smaller fragments without spin. Its barriers differed from our DFT code's by a mean 0.004 eV (0.6% of their mean size), and by at most 0.03."], "outcome": "The top is a saddle that was converged on DFT's forces, with a negative curvature along its mode. DFT relaxations from its two sides gave the structures before and after it. Those could stop at 0.05 eV/Å, so either may be a shelf and no true minimum.", "top_above_the_reactants_eV": {"rev-vdW-DF2": 1.36, "r²SCAN+rVV10": 1.38, "optB88-vdW": 1.45, "RPBE": 1.44, "range": "0.09 eV, 6% of their mean size (0.09 eV without RPBE)"}, "reaction_energy_eV": {"rev-vdW-DF2": 0.13, "r²SCAN+rVV10": 0.03, "optB88-vdW": 0.14, "RPBE": 0.28, "range": "0.25 eV, 172% of their mean size (0.11 eV without RPBE)", "signs": "too near zero to tell"}, "rates": {"about": "By transition-state theory, at kT/h over the highest in free energy of the top and the two sides, with no tunnelling, diffusion or count of equivalent paths. Where two fragments meet, a constant is per site, and is to be multiplied by both coverages. The adsorbate's atoms vibrate harmonically on a rigid slab, with imaginary modes and those under 50 cm⁻¹ raised to that, which understates the entropy of what is loosely bound.", "°C": [200, 300, 400], "forward": {"rev-vdW-DF2_zero_point_change_to_the_top_eV": -0.16, "rev-vdW-DF2_prefactor_over_the_top_at_300_°C_per_s": "3.0e+12", "log10_rate_constant_per_s": {"rev-vdW-DF2": [-0.4, 1.9, 3.5], "r²SCAN+rVV10": [-0.6, 1.7, 3.4], "optB88-vdW": [-1.3, 1.1, 2.9], "RPBE": [-1.2, 1.2, 3.0], "range": [0.9, 0.8, 0.6], "range_without_RPBE": [0.9, 0.8, 0.6]}}, "backward": {"rev-vdW-DF2_zero_point_change_to_the_top_eV": -0.05, "rev-vdW-DF2_prefactor_over_the_top_at_300_°C_per_s": "1.2e+13", "log10_rate_constant_per_s": {"rev-vdW-DF2": [0.4, 2.7, 4.3], "r²SCAN+rVV10": [-0.8, 1.6, 3.4], "optB88-vdW": [-0.3, 2.0, 3.7], "RPBE": [1.2, 3.3, 4.8], "range": [2.0, 1.7, 1.4], "range_without_RPBE": [1.2, 1.1, 0.9]}}}, "in_rev-vdW-DF2": {"apart": {"C2H5*": "C to 1 Si", "CH3CH*": "C to 2 Si", "H*": "H to 1 Si"}, "along_the_path": {"before": {"eV_against_the_top_on_the_structures_mesh": -1.35, "parting_C1–H2_Å": 1.1, "bonded": "C to 1 Si"}, "top": {"eV_against_the_top_on_the_structures_mesh": 0.0, "parting_C1–H2_Å": 1.87, "bonded": "C to 1 Ni and 1 Si; H to 1 Ni and 1 Si"}, "after": {"eV_against_the_top_on_the_structures_mesh": -0.11, "parting_C1–H2_Å": 2.68, "bonded": "C to 1 Ni and 1 Si; H to 2 Ni and 1 Si"}}, "at_the_top": {"bonds_to_the_slab_Å": {"C1–Si(s)": [1.83], "C1–Ni(s)": [2.24], "H2–Ni(s)": [1.57], "H2–Si(s)": [1.84]}, "own_bonds_Å": {"C1–H3": 1.1, "C1–C4": 1.51, "C4–H5": 1.1, "C4–H6": 1.1, "C4–H7": 1.1}, "bader_charge_e": -0.94, "bader_charges_e": {"C1": -0.84, "H2": -0.2, "H3": 0.03, "C4": 0.04, "H5": 0.0, "H6": 0.01, "H7": 0.01}, "work_function_eV": {"clean": 4.92, "with_it": 4.53}, "d_band_centre_of_the_bonded_atoms_when_clean_eV": -2.02, "largest_move_of_a_slab_atom_Å": 0.19, "wavenumbers_cm-1": "587i 101 127 210 277 312 552 598 910 953 1003 1068 1233 1353 1416 1429 1584 2909 2965 2969 2992", "structure_Å": "C1 0.00 0.00 1.60; H2 -0.43 -1.75 1.08; H3 -1.01 -0.19 2.00; C4 1.06 0.08 2.67; H5 2.04 0.36 2.27; H6 0.77 0.83 3.42; H7 1.17 -0.89 3.19; Ni(s) 0.57 -1.38 -0.07; Si(s) 0.02 0.93 0.01; Si(s) -1.64 -2.04 -0.28"}}, "run_times": ["a search for a fragment's poses with the learned potential PET-MAD (97 atoms): 300 s on 16 vCPUs (AMD EPYC).", "a search for a step's saddles with the learned potential PET-MAD (97 atoms): 1,248 s on 16 vCPUs (AMD EPYC).", "rev-vdW-DF2 search for a saddle and its ends in our DFT code, with the learned potential PET-MAD choosing the steps (97 atoms): 1,082 s on 16 vCPUs (AMD EPYC).", "rev-vdW-DF2 relaxation of a slab in our DFT code (90 atoms): 40 s on 16 vCPUs (AMD EPYC).", "rev-vdW-DF2 single point on a slab in our DFT code, with a search for lower electronic states, 3 runs (90 to 97 atoms): 27 to 297 s each on 16 vCPUs (AMD EPYC).", "r²SCAN+rVV10 single point on a slab in our DFT code, with a search for lower electronic states, 2 runs (90 to 97 atoms): 126 to 202 s each on 16 vCPUs (AMD EPYC).", "optB88-vdW single point on a slab in our DFT code, with a search for lower electronic states, 2 runs (90 to 97 atoms): 44 to 64 s each on 16 vCPUs (AMD EPYC).", "RPBE single point on a slab in our DFT code, with a search for lower electronic states, 2 runs (90 to 97 atoms): 29 to 56 s each on 16 vCPUs (AMD EPYC).", "searches for saddles and their ends with a learned potential, and not DFT (97 atoms): 8 s on one shared H100.", "rev-vdW-DF2 force constants of an adsorbate by finite differences in our DFT code, 2 runs (97 atoms): 386 to 644 s each on 16 vCPUs (AMD EPYC)."]}